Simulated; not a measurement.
{"formula": "KAgSeCl6", "space_group": "P312", "property": "spin–orbit splittings at the band edges", "method": {"name": "r²SCAN with spin–orbit coupling", "program": "dft", "known_error": "In our tests on 11 semiconductors with no atom heavier than tellurium, r²SCAN's split-off energies were typically 5% under the measured ones (in Carrier and Wei, arXiv:cond-mat/0403409), while its gaps are usually too narrow, and its spin splittings have had only one test against measurement (Sakano et al., arXiv:1205.3005)."}, "notes": ["The bands, and so the gap, were made self-consistent with spin–orbit coupling, with no atom moved.", "Coordinates of k are in the reciprocal axes of the conventional cell.", "The remaining notes are on the crystal's structure and ground state.", "r²SCAN+rVV10 puts Cu's and Ag's filled d levels too high, so such a compound's gap is typically 1 to 2 eV too narrow, and can close."], "structure": {"cell": {"a": 6.787, "c": 6.373}, "sites": [["K", "1a", 0, 0, 0], ["Ag", "1d", "1/3", "2/3", 0.5], ["Se", "1f", "2/3", "1/3", 0.5], ["Cl", "6l", 0.3859, 0.0328, 0.7202]], "relaxed_in": "r²SCAN+rVV10", "starting_structure": "a calculated one from the Alexandria database"}, "values": {"r²SCAN_gap_without_the_coupling_eV": 2.14, "r²SCAN_gap_with_the_coupling_eV": 1.97, "valence_top_at": "near k = (0, 0, 0.42)", "conduction_bottom_at": "near k = (0.33, 0.33, 0.25)", "valence_spin_splitting_meV": 25, "valence_spin_splitting_coefficient_α_eV_Å": 0.16, "conduction_spin_splitting_meV": 180}, "ground_state": {"method": "r²SCAN+rVV10", "program": "dft", "energy_above_hull_meV_per_atom": 66, "magnetic_order": "none"}, "notes_on_the_results": {"notes": ["Without the coupling, neither edge is a threefold level that lies clear of the other bands, so no split-off energy is given.", "Spins at the valence edge: the band's two branches lie 25 meV apart. The edge lies 0.082 Å⁻¹ from A, where time reversal makes them meet, and 6.7 meV higher than the band there. Near A they part by 2αk, with a linear coefficient α of 0.16 eV Å along [0 0 1] and next to nothing across it. The spins keep mostly to one axis, along [0 0 1]. Their component along it makes up 100% of their squared length, with each direction of k weighted by its splitting squared. But the spin–orbit field that splits the branches keeps less to one axis than the spins do, since they follow it more fully along some axes than along others. The field's share, which is the largest α² over the sum of α² along α's three principal axes, is 96%, and counts as the overall share. Rashba's pattern makes up 0% of the spins' squared length, with the same weights.", "Spins at the conduction edge: the band's two branches lie 184 meV apart, with their spins along [0 0 1]. The edge is a valley away from the k-points at which time reversal makes them meet, so it has no linear coefficient. Of such points the band comes nearest to the edge at A, 41 meV higher, near which its branches part by 2αk, with α of 0.16 eV Å along [0 0 1] and 0.13 across it.", "The remaining notes are on the crystal's structure and ground state.", "The crystal's relaxation began in space group C2 with 9 atoms in the primitive cell, and ended within 0.03 Å of the higher symmetry of space group P312."]}, "run_times": {"this_property": ["r²SCAN single point, 2 runs (9 atoms): 14 s (32 k-points) and 36 s (144 k-points) on 4 vCPUs (Intel Xeon).", "r²SCAN single point with band energies, 3 runs (9 atoms, 32 k-points): from 19 s (bands at 11 k-points) to 31 s (bands at 79 k-points) on 4 vCPUs (Intel Xeon), summing to 73 s.", "r²SCAN+SOC single point with band energies (9 atoms, 32 k-points, with a search for the band edges over many further k-points): 47 s on 16 vCPUs (Intel Xeon).", "Together these used 21 vCPU-minutes."]}}